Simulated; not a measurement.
{"material": "monolayer MoSi₂N₄ on TaN(110)", "family": "contacts to monolayer semiconductors", "design": {"channel": "MoSi2N4", "contact": "TaN", "face": "(110)"}, "system": "monolayer MoSi₂N₄ on TaN(110)", "channel": "MoSi₂N₄", "contact": "TaN", "contact_structure": "rock salt", "contact_face": "(110)", "method": "One unstrained sheet on a slab of the contact, relaxed in r²SCAN+rVV10 by our DFT code, with 0.1 eV of Gaussian smearing, from a structure that the learned potential PET-MAD had chosen and relaxed. The free sheet's HSE06 band edges, with spin–orbit shifts from r²SCAN in VASP, are placed by the electrostatic potential at the sheet's innermost atoms. The values are the cells' weighted mean.", "check_against_measurements": {"summary": "Against published spectra of 18 monolayers on clean conductors (such as those of Bruix et al.), hole barriers were 0.20 eV off (root mean square, and 0.64 at worst), and the change from one channel to another 0.13 eV off, while three monolayer transistors' electron barriers (Xing et al. and Liu et al.) were 0.16 to 0.63 eV under the calculated ones. The change from one contact to another is much less sure: in those spectra it was 0.23 eV off, no better than predicting no change (0.20), and in devices, mostly of thicker flakes that were calculated as one sheet, it was 0.34 eV off against 0.42, a gain that rests on one laboratory's series, with only 5 of 14 large calculated changes measured at half their size or more. One more measured contact gave no result, as its relaxation didn't settle. A later comparison, with one spectrum each of MoSSe, WSSe, PtTe₂, phosphorene, arsenene and PbI₂ (such as that of Sakano et al.), was worse: their hole barriers were 0.38 eV off (0.73 for phosphorene), and a change of channel 0.41 eV, against 0.73 for predicting none. Beyond those, only the dichalcogenides of Mo and W, PtSe₂, InSe and GaSe were compared. The other properties, the metallic compounds and most of the other contacts weren't.", "properties": {"electron barrier": {"bar": "missed, with an error of 0.23 eV in a change of contact in spectra, against 0.20 for predicting no change, though it met the bar in devices and, over all the spectra, for a change of channel", "least_change_taken_as_resolved": "0.45 eV"}, "hole barrier": {"bar": "missed, with an error of 0.23 eV in a change of contact in spectra, against 0.20 for predicting no change, though it met the bar in devices and, over all the spectra, for a change of channel", "least_change_taken_as_resolved": "0.45 eV"}}, "failed": {"a barrier's change between two contacts, against spectra": "an error in a change of 0.23 eV, against a bar of 0.40 and 0.20 for predicting no change, though it beat that against devices"}}, "limits": "This is an ideal, clean and static contact to an undoped sheet, unlike a metal that is evaporated straight onto one. The free sheet's edges are moved rigidly, which leaves out the contact's screening of the gap and the mixing of their states. Barriers read from transistors can be far lower. Only pure Fe, Co and Ni have spin, and no charge density wave is looked for. The sheet can shift one thin slab's work function by up to about 0.3 eV.", "caution": "Some of these results are doubtful; see the notes after them.", "definitions": "The electron barrier is the sheet's conduction edge less the Fermi level, and the hole barrier the Fermi level less its valence edge. The spacing is between the two facing planes of atoms. The work of separation parts the two without letting either relax.", "free_sheet": {"structure": "MoSi₂N₄ type (α₁)", "lattice_A": [2.889, 2.889], "ionisation_energy_eV": 5.873, "electron_affinity_eV": 3.496}, "values": {"electron_barrier_eV": -0.015, "hole_barrier_eV": 2.392, "work_function_of_slab_underside_eV": 4.217, "vacuum_level_change_on_adding_sheet_eV": -0.766, "rigid_work_of_separation_J_per_m2": 1.083, "spacing_between_outer_planes_A": 2.48}, "cells": [{"contact_thickness": "6 planes", "contact_strains": [0.008, -0.0212], "area_A2": 93.98, "weight": 0.5, "values": {"electron_barrier_eV": -0.014, "hole_barrier_eV": 2.391, "work_function_of_slab_underside_eV": 4.228, "vacuum_level_change_on_adding_sheet_eV": -0.776, "rigid_work_of_separation_J_per_m2": 1.066, "spacing_between_outer_planes_A": 2.489}, "largest_force_eV_per_A": 0.014, "structure_from_learned_potential": {"cell_A": [[-1.445, 7.507, 0.0], [-11.557, -5.004, 0.0], [0.0, 0.0, 31.252]], "symbols": ["Mo", "N", "Si", "N", "N", "Si", "N", "Mo", "N", "Si", "N", "N", "Si", "N", "Mo", "N", "Si", "N", "N", "Si", "N", "Mo", "N", "Si", "N", "N", "Si", "N", "Mo", "N", "Si", "N", "N", "Si", "N", "Mo", "N", "Si", "N", "N", "Si", "N", "Mo", "N", "Si", "N", "N", "Si", "N", "Mo", "N", "Si", "N", "N", "Si", "N", "Mo", "N", "Si", "N", "N", "Si", "N", "Mo", "N", "Si", "N", "N", "Si", "N", "Mo", "N", "Si", "N", "N", "Si", "N", "Mo", "N", "Si", "N", "N", "Si", "N", "Mo", "N", "Si", "N", "N", "Si", "N", "Ta", "Ta", "Ta", "Ta", "Ta", "Ta", "Ta", "N", "N", "N", "N", "N", "N", "N", "Ta", "Ta", "Ta", "Ta", "Ta", "Ta", "Ta", "N", "N", "N", "N", "N", "N", "N", "Ta", "Ta", "Ta", "Ta", "Ta", "Ta", "Ta", "N", "N", "N", "N", "N", "N", "N", "Ta", "Ta", "Ta", "Ta", "Ta", "Ta", "Ta", "N", "N", "N", "N", "N", "N", "N", "Ta", "Ta", "Ta", "Ta", "Ta", "Ta", "Ta", "N", "N", "N", "N", "N", "N", "N", "Ta", "Ta", "Ta", "Ta", "Ta", "Ta", "Ta", "N", "N", "N", "N", "N", "N", "N"], "positions_A": [[-21.621, -1.016, 20.74], [-21.615, 0.646, 22.002], [-21.613, 0.644, 23.741], [-20.17, -0.187, 24.252], [-21.628, 0.666, 19.434], [-21.607, 0.674, 17.723], [-20.142, -0.202, 17.286], [-23.054, 1.484, 20.756], [-23.063, 3.154, 22.01], [-23.06, 3.149, 23.745], [-21.614, 2.313, 24.244], [-23.034, 3.151, 19.52], [-23.084, 3.186, 17.837], [-21.661, 2.373, 17.158], [-18.713, -1.035, 20.766], [-18.72, 0.64, 22.017], [-18.722, 0.642, 23.751], [-17.276, -0.194, 24.248], [-18.723, 0.644, 19.527], [-18.708, 0.599, 17.85], [-17.286, -0.223, 17.302], [-20.171, 1.474, 20.748], [-20.165, 3.139, 22.006], [-20.167, 3.144, 23.744], [-18.721, 2.313, 24.249], [-20.157, 3.119, 19.44], [-20.161, 3.138, 17.726], [-18.677, 2.237, 17.192], [-21.604, 3.977, 20.763], [-21.615, 5.649, 22.018], [-21.614, 5.649, 23.752], [-20.167, 4.813, 24.248], [-21.6, 5.65, 19.534], [-21.62, 5.652, 17.854], [-20.202, 4.82, 17.249], [-17.27, 1.47, 20.754], [-17.273, 3.141, 22.004], [-17.276, 3.143, 23.741], [-15.831, 2.308, 24.242], [-17.3, 3.146, 19.482], [-17.251, 3.089, 17.792], [-15.815, 2.279, 17.324], [-18.722, 3.964, 20.747], [-18.719, 5.635, 22.007], [-18.721, 5.644, 23.743], [-17.274, 4.812, 24.241], [-18.701, 5.606, 19.462], [-18.721, 5.615, 17.748], [-17.252, 4.74, 17.136], [-14.387, 1.474, 20.746], [-14.392, 3.149, 21.998], [-14.39, 3.145, 23.734], [-12.945, 2.312, 24.233], [-14.359, 3.129, 19.484], [-14.397, 3.153, 17.78], [-12.947, 2.344, 17.11], [-15.834, 3.979, 20.732], [-15.83, 5.645, 21.993], [-15.832, 5.645, 23.732], [-14.389, 4.813, 24.239], [-15.872, 5.661, 19.446], [-15.82, 5.617, 17.742], [-14.372, 4.814, 17.326], [-17.276, 6.468, 20.746], [-17.276, 8.143, 22.003], [-17.278, 8.146, 23.738], [-15.83, 7.314, 24.234], [-17.253, 8.115, 19.476], [-17.281, 8.124, 17.766], [-15.824, 7.29, 17.117], [-11.51, 1.492, 20.728], [-11.503, 3.153, 21.996], [-11.501, 3.147, 23.735], [-10.059, 2.315, 24.25], [-11.533, 3.188, 19.431], [-11.494, 3.187, 17.722], [-10.042, 2.341, 17.32], [-12.942, 3.986, 20.749], [-12.951, 5.657, 22.001], [-12.948, 5.65, 23.736], [-11.502, 4.816, 24.237], [-12.915, 5.647, 19.495], [-12.964, 5.686, 17.8], [-11.524, 4.884, 17.113], [-14.397, 6.49, 20.722], [-14.39, 8.154, 21.991], [-14.389, 8.15, 23.73], [-12.947, 7.318, 24.243], [-14.432, 8.184, 19.435], [-14.385, 8.164, 17.728], [-12.937, 7.348, 17.331], [-10.259, -2.267, 14.76], [-5.228, -0.92, 14.768], [-9.035, 0.58, 14.747], [0.028, -0.06, 14.784], [-4.016, 1.909, 14.78], [-7.832, 3.579, 14.632], [-2.719, 4.679, 14.79], [-7.128, -0.163, 14.863], [-1.989, 0.923, 14.854], [-5.922, 2.755, 14.84], [-8.325, -3.1, 14.823], [-0.709, 3.713, 14.864], [-4.692, 5.622, 14.852], [-11.005, 1.522, 14.861], [-10.458, 2.977, 13.5], [-5.227, 4.168, 13.487], [-7.742, -1.618, 13.475], [-11.692, 0.14, 13.515], [-2.548, -0.508, 13.513], [-6.494, 1.274, 13.465], [-1.342, 2.317, 13.522], [-5.751, -2.457, 13.198], [-2.066, 6.071, 13.207], [-4.51, 0.374, 13.209], [-8.489, 2.114, 13.203], [-10.959, -3.593, 13.205], [-3.282, 3.225, 13.207], [-9.729, -0.736, 13.207], [-9.081, 0.715, 11.58], [-3.921, 1.787, 11.58], [-7.842, 3.575, 11.58], [-10.319, -2.145, 11.58], [-2.683, 4.647, 11.58], [-5.159, -1.072, 11.58], [0.0, 0.0, 11.58], [-5.882, 2.681, 11.854], [-0.722, 3.753, 11.854], [-4.644, 5.541, 11.854], [-7.12, -0.179, 11.854], [-11.041, 1.609, 11.854], [-1.961, 0.894, 11.854], [-8.358, -3.038, 11.854], [-7.739, -1.609, 10.285], [-2.58, -0.536, 10.285], [-6.501, 1.251, 10.285], [-10.422, 3.038, 10.285], [-1.342, 2.324, 10.285], [-5.263, 4.111, 10.285], [-11.66, 0.179, 10.285], [-4.54, 0.358, 10.017], [-10.938, -3.575, 10.017], [-3.302, 3.217, 10.017], [-5.779, -2.502, 10.017], [-9.7, -0.715, 10.017], [-2.064, 6.077, 10.017], [-8.462, 2.145, 10.017], [-7.842, 3.575, 8.417], [-2.683, 4.647, 8.417], [-5.159, -1.072, 8.417], [-9.081, 0.715, 8.417], [0.0, 0.0, 8.417], [-3.921, 1.787, 8.417], [-10.319, -2.145, 8.417], [-4.644, 5.541, 8.677], [-11.041, 1.609, 8.677], [-1.961, 0.894, 8.677], [-5.882, 2.681, 8.677], [-8.358, -3.038, 8.677], [-0.722, 3.753, 8.677], [-7.12, -0.179, 8.677], [-6.501, 1.251, 7.176], [-1.342, 2.324, 7.176], [-5.263, 4.111, 7.176], [-7.739, -1.609, 7.176], [-11.66, 0.179, 7.176], [-2.58, -0.536, 7.176], [-10.422, 3.038, 7.176], [-3.302, 3.217, 7.0], [-9.7, -0.715, 7.0], [-2.064, 6.077, 7.0], [-4.54, 0.358, 7.0], [-8.462, 2.145, 7.0], [-10.938, -3.575, 7.0], [-5.779, -2.502, 7.0]]}, "structure_after_dft": {"cell_A": [[-1.445, 7.507, 0.0], [-11.557, -5.004, 0.0], [0.0, 0.0, 31.252]], "symbols": ["Mo", "N", "Si", "N", "N", "Si", "N", "Mo", "N", "Si", "N", "N", "Si", "N", "Mo", "N", "Si", "N", "N", "Si", "N", "Mo", "N", "Si", "N", "N", "Si", "N", "Mo", "N", "Si", "N", "N", "Si", "N", "Mo", "N", "Si", "N", "N", "Si", "N", "Mo", "N", "Si", "N", "N", "Si", "N", "Mo", "N", "Si", "N", "N", "Si", "N", "Mo", "N", "Si", "N", "N", "Si", "N", "Mo", "N", "Si", "N", "N", "Si", "N", "Mo", "N", "Si", "N", "N", "Si", "N", "Mo", "N", "Si", "N", "N", "Si", "N", "Mo", "N", "Si", "N", "N", "Si", "N", "Ta", "Ta", "Ta", "Ta", "Ta", "Ta", "Ta", "N", "N", "N", "N", "N", "N", "N", "Ta", "Ta", "Ta", "Ta", "Ta", "Ta", "Ta", "N", "N", "N", "N", "N", "N", "N", "Ta", "Ta", "Ta", "Ta", "Ta", "Ta", "Ta", "N", "N", "N", "N", "N", "N", "N", "Ta", "Ta", "Ta", "Ta", "Ta", "Ta", "Ta", "N", "N", "N", "N", "N", "N", "N", "Ta", "Ta", "Ta", "Ta", "Ta", "Ta", "Ta", "N", "N", "N", "N", "N", "N", "N", "Ta", "Ta", "Ta", "Ta", "Ta", "Ta", "Ta", "N", "N", "N", "N", "N", "N", "N"], "positions_A": [[-21.673, -0.989, 20.776], [-21.673, 0.673, 22.021], [-21.669, 0.672, 23.756], [-20.224, -0.16, 24.258], [-21.681, 0.691, 19.516], [-21.662, 0.704, 17.789], [-20.216, -0.164, 17.384], [-23.116, 1.512, 20.78], [-23.123, 3.182, 22.018], [-23.115, 3.176, 23.752], [-21.67, 2.342, 24.249], [-23.099, 3.175, 19.55], [-23.14, 3.207, 17.837], [-21.701, 2.388, 17.236], [-18.768, -1.004, 20.796], [-18.771, 0.671, 22.03], [-18.775, 0.67, 23.762], [-17.328, -0.166, 24.249], [-18.776, 0.671, 19.578], [-18.782, 0.64, 17.876], [-17.358, -0.189, 17.376], [-20.225, 1.502, 20.787], [-20.219, 3.168, 22.024], [-20.221, 3.173, 23.758], [-18.773, 2.341, 24.251], [-20.222, 3.152, 19.519], [-20.224, 3.165, 17.791], [-18.772, 2.277, 17.269], [-21.664, 4.005, 20.79], [-21.671, 5.677, 22.032], [-21.668, 5.677, 23.764], [-20.22, 4.842, 24.254], [-21.658, 5.678, 19.584], [-21.682, 5.683, 17.882], [-20.266, 4.836, 17.336], [-17.323, 1.501, 20.776], [-17.322, 3.172, 22.007], [-17.329, 3.171, 23.743], [-15.886, 2.334, 24.237], [-17.346, 3.168, 19.513], [-17.328, 3.131, 17.783], [-15.876, 2.321, 17.354], [-18.776, 3.995, 20.773], [-18.767, 5.664, 22.018], [-18.774, 5.672, 23.752], [-17.326, 4.839, 24.238], [-18.772, 5.647, 19.523], [-18.793, 5.649, 17.79], [-17.343, 4.792, 17.215], [-14.444, 1.504, 20.76], [-14.448, 3.175, 22.0], [-14.445, 3.17, 23.734], [-13.002, 2.335, 24.229], [-14.422, 3.165, 19.515], [-14.451, 3.183, 17.79], [-12.988, 2.372, 17.188], [-15.887, 4.006, 20.745], [-15.882, 5.672, 21.99], [-15.886, 5.671, 23.728], [-14.445, 4.838, 24.232], [-15.91, 5.681, 19.479], [-15.892, 5.657, 17.738], [-14.434, 4.843, 17.332], [-17.332, 6.5, 20.762], [-17.326, 8.17, 22.008], [-17.33, 8.173, 23.741], [-15.884, 7.338, 24.227], [-17.321, 8.159, 19.52], [-17.348, 8.164, 17.787], [-15.897, 7.338, 17.195], [-11.561, 1.515, 20.753], [-11.56, 3.176, 22.006], [-11.557, 3.173, 23.743], [-10.115, 2.342, 24.252], [-11.573, 3.205, 19.501], [-11.547, 3.215, 17.769], [-10.103, 2.372, 17.39], [-13.003, 4.013, 20.768], [-13.012, 5.683, 22.006], [-13.003, 5.676, 23.74], [-11.56, 4.841, 24.24], [-12.982, 5.674, 19.526], [-13.021, 5.706, 17.807], [-11.559, 4.902, 17.2], [-14.449, 6.514, 20.739], [-14.444, 8.177, 21.991], [-14.444, 8.175, 23.729], [-13.004, 7.343, 24.239], [-14.466, 8.199, 19.482], [-14.447, 8.193, 17.744], [-13.0, 7.364, 17.351], [-10.121, -2.336, 14.76], [-5.132, -0.945, 14.726], [-9.114, 0.596, 14.679], [0.182, -0.132, 14.792], [-4.134, 1.963, 14.797], [-7.827, 3.602, 14.576], [-2.876, 4.756, 14.811], [-7.124, -0.158, 14.727], [-1.972, 0.874, 14.769], [-6.003, 2.835, 14.951], [-8.236, -3.186, 14.93], [-0.7, 3.74, 14.758], [-4.776, 5.651, 15.012], [-10.92, 1.486, 14.991], [-10.526, 3.021, 13.487], [-5.153, 4.126, 13.479], [-7.818, -1.667, 13.512], [-11.7, 0.208, 13.527], [-2.544, -0.6, 13.527], [-6.403, 1.331, 13.505], [-1.342, 2.304, 13.622], [-5.747, -2.453, 13.237], [-2.058, 6.069, 13.221], [-4.462, 0.346, 13.22], [-8.485, 2.102, 13.257], [-11.046, -3.559, 13.205], [-3.188, 3.185, 13.224], [-9.778, -0.723, 13.207], [-9.081, 0.715, 11.583], [-3.921, 1.787, 11.583], [-7.842, 3.575, 11.583], [-10.319, -2.145, 11.583], [-2.683, 4.647, 11.583], [-5.159, -1.072, 11.583], [0.0, 0.0, 11.583], [-5.882, 2.681, 11.838], [-0.722, 3.753, 11.838], [-4.644, 5.541, 11.838], [-7.12, -0.179, 11.838], [-11.041, 1.609, 11.838], [-1.961, 0.894, 11.838], [-8.358, -3.038, 11.838], [-7.739, -1.609, 10.284], [-2.58, -0.536, 10.284], [-6.501, 1.251, 10.284], [-10.422, 3.038, 10.284], [-1.342, 2.324, 10.284], [-5.263, 4.111, 10.284], [-11.66, 0.179, 10.284], [-4.54, 0.358, 10.025], [-10.938, -3.575, 10.025], [-3.302, 3.217, 10.025], [-5.779, -2.502, 10.025], [-9.7, -0.715, 10.025], [-2.064, 6.077, 10.025], [-8.462, 2.145, 10.025], [-7.842, 3.575, 8.367], [-2.683, 4.647, 8.367], [-5.159, -1.072, 8.367], [-9.081, 0.715, 8.367], [0.0, 0.0, 8.367], [-3.921, 1.787, 8.367], [-10.319, -2.145, 8.367], [-4.644, 5.541, 8.684], [-11.041, 1.609, 8.684], [-1.961, 0.894, 8.684], [-5.882, 2.681, 8.684], [-8.358, -3.038, 8.684], [-0.722, 3.753, 8.684], [-7.12, -0.179, 8.684], [-6.501, 1.251, 7.208], [-1.342, 2.324, 7.208], [-5.263, 4.111, 7.208], [-7.739, -1.609, 7.208], [-11.66, 0.179, 7.208], [-2.58, -0.536, 7.208], [-10.422, 3.038, 7.208], [-3.302, 3.217, 6.953], [-9.7, -0.715, 6.953], [-2.064, 6.077, 6.953], [-4.54, 0.358, 6.953], [-8.462, 2.145, 6.953], [-10.938, -3.575, 6.953], [-5.779, -2.502, 6.953]]}}, {"contact_thickness": "7 planes", "contact_strains": [0.008, -0.0212], "area_A2": 93.98, "weight": 0.5, "values": {"electron_barrier_eV": -0.015, "hole_barrier_eV": 2.392, "work_function_of_slab_underside_eV": 4.206, "vacuum_level_change_on_adding_sheet_eV": -0.757, "rigid_work_of_separation_J_per_m2": 1.1, "spacing_between_outer_planes_A": 2.472}, "largest_force_eV_per_A": 0.029, "structure_from_learned_potential": {"cell_A": [[-1.445, 7.507, 0.0], [-11.557, -5.004, 0.0], [0.0, 0.0, 32.822]], "symbols": ["Mo", "N", "Si", "N", "N", "Si", "N", "Mo", "N", "Si", "N", "N", "Si", "N", "Mo", "N", "Si", "N", "N", "Si", "N", "Mo", "N", "Si", "N", "N", "Si", "N", "Mo", "N", "Si", "N", "N", "Si", "N", "Mo", "N", "Si", "N", "N", "Si", "N", "Mo", "N", "Si", "N", "N", "Si", "N", "Mo", "N", "Si", "N", "N", "Si", "N", "Mo", "N", "Si", "N", "N", "Si", "N", "Mo", "N", "Si", "N", "N", "Si", "N", "Mo", "N", "Si", "N", "N", "Si", "N", "Mo", "N", "Si", "N", "N", "Si", "N", "Mo", "N", "Si", "N", "N", "Si", "N", "Ta", "Ta", "Ta", "Ta", "Ta", "Ta", "Ta", "N", "N", "N", "N", "N", "N", "N", "Ta", "Ta", "Ta", "Ta", "Ta", "Ta", "Ta", "N", "N", "N", "N", "N", "N", "N", "Ta", "Ta", "Ta", "Ta", "Ta", "Ta", "Ta", "N", "N", "N", "N", "N", "N", "N", "Ta", "Ta", "Ta", "Ta", "Ta", "Ta", "Ta", "N", "N", "N", "N", "N", "N", "N", "Ta", "Ta", "Ta", "Ta", "Ta", "Ta", "Ta", "N", "N", "N", "N", "N", "N", "N", "Ta", "Ta", "Ta", "Ta", "Ta", "Ta", "Ta", "N", "N", "N", "N", "N", "N", "N", "Ta", "Ta", "Ta", "Ta", "Ta", "Ta", "Ta", "N", "N", "N", "N", "N", "N", "N"], "positions_A": [[-12.206, 2.58, 22.329], [-12.209, 4.252, 23.579], [-12.212, 4.254, 25.316], [-10.768, 3.419, 25.818], [-12.234, 4.257, 21.058], [-12.185, 4.203, 19.371], [-10.75, 3.39, 18.899], [-13.658, 5.076, 22.318], [-13.655, 6.746, 23.578], [-13.658, 6.755, 25.315], [-12.211, 5.924, 25.816], [-13.638, 6.719, 21.026], [-13.657, 6.726, 19.313], [-12.184, 5.854, 18.714], [-9.323, 2.584, 22.322], [-9.326, 4.258, 23.575], [-9.326, 4.255, 25.31], [-7.879, 3.422, 25.808], [-9.295, 4.24, 21.061], [-9.332, 4.263, 19.361], [-7.884, 3.452, 18.69], [-10.768, 5.089, 22.31], [-10.766, 6.756, 23.57], [-10.768, 6.756, 25.309], [-9.324, 5.924, 25.816], [-10.804, 6.77, 21.027], [-10.754, 6.728, 19.328], [-9.308, 5.923, 18.898], [-12.212, 7.578, 22.32], [-12.212, 9.253, 23.578], [-12.213, 9.257, 25.314], [-10.766, 8.425, 25.811], [-12.192, 9.224, 21.05], [-12.218, 9.235, 19.342], [-10.759, 8.4, 18.701], [-7.877, 5.095, 22.323], [-7.885, 6.766, 23.575], [-7.883, 6.76, 25.311], [-6.437, 5.926, 25.81], [-7.852, 6.757, 21.07], [-7.901, 6.794, 19.378], [-6.461, 5.99, 18.688], [-9.331, 7.6, 22.3], [-9.325, 9.264, 23.566], [-9.324, 9.26, 25.306], [-7.882, 8.428, 25.816], [-9.364, 9.292, 21.013], [-9.319, 9.273, 19.31], [-7.872, 8.455, 18.897], [-4.997, 5.099, 22.308], [-4.993, 6.761, 23.572], [-4.992, 6.759, 25.311], [-3.549, 5.927, 25.822], [-5.006, 6.782, 21.004], [-4.986, 6.786, 19.296], [-3.521, 5.918, 18.848], [-6.431, 7.599, 22.328], [-6.441, 9.269, 23.581], [-6.438, 9.264, 25.316], [-4.992, 8.428, 25.814], [-6.412, 9.266, 21.088], [-6.463, 9.298, 19.409], [-5.038, 8.484, 18.721], [-7.889, 10.108, 22.302], [-7.881, 11.769, 23.568], [-7.881, 11.764, 25.307], [-6.439, 10.932, 25.82], [-7.909, 11.801, 21.003], [-7.872, 11.8, 19.296], [-6.42, 10.954, 18.873], [-2.092, 5.08, 22.335], [-2.1, 6.754, 23.588], [-2.101, 6.757, 25.323], [-0.656, 5.921, 25.82], [-2.101, 6.76, 21.1], [-2.092, 6.715, 19.427], [-0.672, 5.896, 18.859], [-3.55, 7.59, 22.319], [-3.544, 9.255, 23.575], [-3.546, 9.259, 25.314], [-2.101, 8.428, 25.821], [-3.535, 9.235, 21.006], [-3.539, 9.253, 19.296], [-2.053, 8.354, 18.762], [-4.982, 10.093, 22.331], [-4.993, 11.764, 23.586], [-4.993, 11.764, 25.32], [-3.547, 10.928, 25.818], [-4.977, 11.765, 21.092], [-4.995, 11.767, 19.41], [-3.577, 10.93, 18.799], [-10.464, -2.002, 16.381], [-5.213, -1.149, 16.35], [-9.214, 0.782, 16.387], [-0.088, 0.222, 16.409], [-3.99, 1.657, 16.36], [-7.939, 3.561, 16.375], [-2.757, 4.687, 16.192], [-7.23, -0.175, 16.403], [-2.049, 0.939, 16.378], [-5.981, 2.643, 16.384], [-8.48, -2.972, 16.413], [-0.836, 3.856, 16.343], [-4.72, 5.524, 16.34], [-11.165, 1.728, 16.41], [-10.599, 3.162, 14.971], [-5.471, 4.116, 14.976], [-7.937, -1.537, 14.996], [-11.821, 0.343, 14.956], [-2.763, -0.477, 14.935], [-6.715, 1.278, 14.995], [-1.531, 2.414, 14.926], [-6.003, -2.432, 14.886], [-2.225, 6.266, 14.95], [-4.771, 0.422, 14.894], [-8.678, 2.237, 14.889], [-11.134, -3.446, 14.901], [-3.541, 3.238, 14.934], [-9.903, -0.597, 14.886], [-9.081, 0.715, 13.414], [-3.921, 1.787, 13.414], [-7.842, 3.575, 13.414], [-10.319, -2.145, 13.414], [-2.683, 4.647, 13.414], [-5.159, -1.072, 13.414], [0.0, 0.0, 13.414], [-5.882, 2.681, 13.226], [-0.722, 3.753, 13.226], [-4.644, 5.541, 13.226], [-7.12, -0.179, 13.226], [-11.041, 1.609, 13.226], [-1.961, 0.894, 13.226], [-8.358, -3.038, 13.226], [-7.739, -1.609, 11.566], [-2.58, -0.536, 11.566], [-6.501, 1.251, 11.566], [-10.422, 3.038, 11.566], [-1.342, 2.324, 11.566], [-5.263, 4.111, 11.566], [-11.66, 0.179, 11.566], [-4.54, 0.358, 11.885], [-10.938, -3.575, 11.885], [-3.302, 3.217, 11.885], [-5.779, -2.502, 11.885], [-9.7, -0.715, 11.885], [-2.064, 6.077, 11.885], [-8.462, 2.145, 11.885], [-7.842, 3.575, 10.287], [-2.683, 4.647, 10.287], [-5.159, -1.072, 10.287], [-9.081, 0.715, 10.287], [0.0, 0.0, 10.287], [-3.921, 1.787, 10.287], [-10.319, -2.145, 10.287], [-4.644, 5.541, 10.0], [-11.041, 1.609, 10.0], [-1.961, 0.894, 10.0], [-5.882, 2.681, 10.0], [-8.358, -3.038, 10.0], [-0.722, 3.753, 10.0], [-7.12, -0.179, 10.0], [-6.501, 1.251, 8.428], [-1.342, 2.324, 8.428], [-5.263, 4.111, 8.428], [-7.739, -1.609, 8.428], [-11.66, 0.179, 8.428], [-2.58, -0.536, 8.428], [-10.422, 3.038, 8.428], [-3.302, 3.217, 8.686], [-9.7, -0.715, 8.686], [-2.064, 6.077, 8.686], [-4.54, 0.358, 8.686], [-8.462, 2.145, 8.686], [-10.938, -3.575, 8.686], [-5.779, -2.502, 8.686], [-5.159, -1.072, 7.174], [0.0, 0.0, 7.174], [-3.921, 1.787, 7.174], [-7.842, 3.575, 7.174], [-10.319, -2.145, 7.174], [-2.683, 4.647, 7.174], [-9.081, 0.715, 7.174], [-1.961, 0.894, 7.0], [-8.358, -3.038, 7.0], [-0.722, 3.753, 7.0], [-4.644, 5.541, 7.0], [-7.12, -0.179, 7.0], [-11.041, 1.609, 7.0], [-5.882, 2.681, 7.0]]}, "structure_after_dft": {"cell_A": [[-1.445, 7.507, 0.0], [-11.557, -5.004, 0.0], [0.0, 0.0, 32.822]], "symbols": ["Mo", "N", "Si", "N", "N", "Si", "N", "Mo", "N", "Si", "N", "N", "Si", "N", "Mo", "N", "Si", "N", "N", "Si", "N", "Mo", "N", "Si", "N", "N", "Si", "N", "Mo", "N", "Si", "N", "N", "Si", "N", "Mo", "N", "Si", "N", "N", "Si", "N", "Mo", "N", "Si", "N", "N", "Si", "N", "Mo", "N", "Si", "N", "N", "Si", "N", "Mo", "N", "Si", "N", "N", "Si", "N", "Mo", "N", "Si", "N", "N", "Si", "N", "Mo", "N", "Si", "N", "N", "Si", "N", "Mo", "N", "Si", "N", "N", "Si", "N", "Mo", "N", "Si", "N", "N", "Si", "N", "Ta", "Ta", "Ta", "Ta", "Ta", "Ta", "Ta", "N", "N", "N", "N", "N", "N", "N", "Ta", "Ta", "Ta", "Ta", "Ta", "Ta", "Ta", "N", "N", "N", "N", "N", "N", "N", "Ta", "Ta", "Ta", "Ta", "Ta", "Ta", "Ta", "N", "N", "N", "N", "N", "N", "N", "Ta", "Ta", "Ta", "Ta", "Ta", "Ta", "Ta", "N", "N", "N", "N", "N", "N", "N", "Ta", "Ta", "Ta", "Ta", "Ta", "Ta", "Ta", "N", "N", "N", "N", "N", "N", "N", "Ta", "Ta", "Ta", "Ta", "Ta", "Ta", "Ta", "N", "N", "N", "N", "N", "N", "N", "Ta", "Ta", "Ta", "Ta", "Ta", "Ta", "Ta", "N", "N", "N", "N", "N", "N", "N"], "positions_A": [[-12.21, 2.566, 22.3], [-12.209, 4.236, 23.532], [-12.213, 4.236, 25.27], [-10.771, 3.401, 25.769], [-12.231, 4.229, 21.028], [-12.22, 4.187, 19.277], [-10.75, 3.376, 18.9], [-13.657, 5.059, 22.298], [-13.653, 6.727, 23.546], [-13.658, 6.738, 25.279], [-12.211, 5.904, 25.766], [-13.657, 6.717, 21.054], [-13.673, 6.719, 19.329], [-12.232, 5.863, 18.765], [-9.329, 2.571, 22.304], [-9.335, 4.243, 23.538], [-9.33, 4.239, 25.271], [-7.885, 3.404, 25.766], [-9.305, 4.23, 21.065], [-9.339, 4.25, 19.346], [-7.879, 3.451, 18.731], [-10.774, 5.072, 22.275], [-10.768, 6.736, 23.524], [-10.77, 6.738, 25.263], [-9.329, 5.906, 25.77], [-10.791, 6.75, 21.009], [-10.776, 6.732, 19.251], [-9.314, 5.904, 18.89], [-12.214, 7.564, 22.296], [-12.214, 9.236, 23.541], [-12.216, 9.24, 25.274], [-10.77, 8.405, 25.763], [-12.202, 9.22, 21.061], [-12.222, 9.228, 19.338], [-10.766, 8.42, 18.741], [-7.886, 5.081, 22.31], [-7.894, 6.751, 23.545], [-7.886, 6.744, 25.278], [-6.442, 5.91, 25.775], [-7.866, 6.744, 21.073], [-7.913, 6.775, 19.358], [-6.456, 5.976, 18.739], [-9.334, 7.581, 22.279], [-9.328, 9.244, 23.533], [-9.328, 9.243, 25.27], [-7.886, 8.411, 25.778], [-9.347, 9.271, 21.03], [-9.331, 9.275, 19.294], [-7.888, 8.437, 18.896], [-4.998, 5.082, 22.306], [-4.996, 6.744, 23.551], [-4.994, 6.744, 25.287], [-3.549, 5.911, 25.786], [-5.006, 6.762, 21.042], [-4.995, 6.777, 19.313], [-3.559, 5.888, 18.879], [-6.44, 7.583, 22.318], [-6.446, 9.253, 23.555], [-6.441, 9.247, 25.289], [-4.994, 8.412, 25.781], [-6.427, 9.249, 21.094], [-6.478, 9.277, 19.392], [-5.038, 8.47, 18.772], [-7.889, 10.09, 22.296], [-7.886, 11.752, 23.543], [-7.885, 11.748, 25.28], [-6.442, 10.916, 25.786], [-7.9, 11.777, 21.037], [-7.884, 11.795, 19.306], [-6.447, 10.934, 18.895], [-2.097, 5.064, 22.322], [-2.099, 6.739, 23.554], [-2.102, 6.74, 25.287], [-0.657, 5.903, 25.777], [-2.107, 6.732, 21.097], [-2.121, 6.693, 19.394], [-0.678, 5.887, 18.883], [-3.551, 7.572, 22.313], [-3.543, 9.238, 23.55], [-3.547, 9.243, 25.285], [-2.1, 8.411, 25.777], [-3.548, 9.227, 21.047], [-3.549, 9.236, 19.323], [-2.117, 8.326, 18.802], [-4.988, 10.077, 22.322], [-4.996, 11.748, 23.56], [-4.994, 11.748, 25.293], [-3.547, 10.912, 25.781], [-4.988, 11.745, 21.103], [-5.017, 11.741, 19.4], [-3.587, 10.911, 18.842], [-10.466, -1.981, 16.471], [-5.157, -1.163, 16.328], [-9.168, 0.726, 16.4], [-0.013, 0.24, 16.413], [-3.967, 1.632, 16.319], [-7.88, 3.523, 16.356], [-2.72, 4.721, 16.171], [-7.218, -0.211, 16.38], [-2.03, 0.954, 16.338], [-5.957, 2.632, 16.364], [-8.501, -2.987, 16.357], [-0.835, 3.852, 16.36], [-4.699, 5.527, 16.32], [-11.163, 1.713, 16.381], [-10.659, 3.132, 14.903], [-5.509, 4.13, 14.973], [-7.989, -1.565, 14.985], [-11.84, 0.306, 14.886], [-2.785, -0.451, 14.918], [-6.779, 1.273, 15.016], [-1.551, 2.44, 14.876], [-6.055, -2.409, 14.918], [-2.23, 6.297, 15.003], [-4.829, 0.427, 14.911], [-8.724, 2.276, 14.911], [-11.148, -3.385, 14.964], [-3.575, 3.242, 15.021], [-9.924, -0.596, 14.946], [-9.081, 0.715, 13.447], [-3.921, 1.787, 13.447], [-7.842, 3.575, 13.447], [-10.319, -2.145, 13.447], [-2.683, 4.647, 13.447], [-5.159, -1.072, 13.447], [0.0, 0.0, 13.447], [-5.882, 2.681, 13.262], [-0.722, 3.753, 13.262], [-4.644, 5.541, 13.262], [-7.12, -0.179, 13.262], [-11.041, 1.609, 13.262], [-1.961, 0.894, 13.262], [-8.358, -3.038, 13.262], [-7.739, -1.609, 11.652], [-2.58, -0.536, 11.652], [-6.501, 1.251, 11.652], [-10.422, 3.038, 11.652], [-1.342, 2.324, 11.652], [-5.263, 4.111, 11.652], [-11.66, 0.179, 11.652], [-4.54, 0.358, 11.903], [-10.938, -3.575, 11.903], [-3.302, 3.217, 11.903], [-5.779, -2.502, 11.903], [-9.7, -0.715, 11.903], [-2.064, 6.077, 11.903], [-8.462, 2.145, 11.903], [-7.842, 3.575, 10.346], [-2.683, 4.647, 10.346], [-5.159, -1.072, 10.346], [-9.081, 0.715, 10.346], [0.0, 0.0, 10.346], [-3.921, 1.787, 10.346], [-10.319, -2.145, 10.346], [-4.644, 5.541, 10.041], [-11.041, 1.609, 10.041], [-1.961, 0.894, 10.041], [-5.882, 2.681, 10.041], [-8.358, -3.038, 10.041], [-0.722, 3.753, 10.041], [-7.12, -0.179, 10.041], [-6.501, 1.251, 8.398], [-1.342, 2.324, 8.398], [-5.263, 4.111, 8.398], [-7.739, -1.609, 8.398], [-11.66, 0.179, 8.398], [-2.58, -0.536, 8.398], [-10.422, 3.038, 8.398], [-3.302, 3.217, 8.739], [-9.7, -0.715, 8.739], [-2.064, 6.077, 8.739], [-4.54, 0.358, 8.739], [-8.462, 2.145, 8.739], [-10.938, -3.575, 8.739], [-5.779, -2.502, 8.739], [-5.159, -1.072, 7.232], [0.0, 0.0, 7.232], [-3.921, 1.787, 7.232], [-7.842, 3.575, 7.232], [-10.319, -2.145, 7.232], [-2.683, 4.647, 7.232], [-9.081, 0.715, 7.232], [-1.961, 0.894, 6.99], [-8.358, -3.038, 6.99], [-0.722, 3.753, 6.99], [-4.644, 5.541, 6.99], [-7.12, -0.179, 6.99], [-11.041, 1.609, 6.99], [-5.882, 2.681, 6.99]]}}], "notes_on_the_results": {"notes": ["in the slab's own method the sheet's conduction edge lies at −0.09 eV from the Fermi level, so with 0.1 eV of smearing electrons enter that band and hold the Fermi level there; the electron barrier uses HSE06's edge with its spin–orbit shift, which lies at +0.07 eV from that one", "the sheet is chemically bound, by over 1 J/m², so mixed states may lie in its gap, and the barriers only say where the free sheet's edges would lie"]}, "run_times": ["starting structure from the learned potential PET-MAD, 2 runs (175 to 189 atoms): 106 to 362 s each on 16 vCPUs (AMD EPYC, Intel Xeon).", "r²SCAN+rVV10 relaxation in our DFT code, 2 runs (175 to 189 atoms): 1,440 to 1,787 s each on 60 vCPUs (AMD EPYC).", "r²SCAN+rVV10 single point in our DFT code, 2 runs (175 to 189 atoms): 264 to 280 s each on 60 vCPUs (AMD EPYC).", "r²SCAN+rVV10 single points on the whole and its two parts in our DFT code, 2 runs (175 to 189 atoms): 209 to 226 s each on 60 vCPUs (AMD EPYC)."]}